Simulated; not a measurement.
{"formula": "C15H17N5O2", "space_group": "P-1", "property": "orbital make-up of the electronic states", "method": {"name": "r²SCAN+rVV10, with Löwdin's projections of the states", "program": "our DFT code", "known_error": "In our tests on 61 crystals, our DFT code and VASP agreed within 0.05 eV on a centre and 1 point on a share nine times in ten, but another choice of orbitals often changes a share by 10 to 60% of itself, and typically moves a centre by 0.1 eV, or by 0.3 for an early metal's d and 0.7 for a metal's p."}, "notes": ["Our DFT code projects the states on free atoms' orbitals, made orthogonal by Löwdin's method, and our own script averages over energy, so counts and shares are approximate.", "A shell's centre is the mean energy of the middle 80% of its filled states, over all its element's atoms, and its marks are the means around their 10% and 90% points. Its count includes its share of the bonds, so a formally empty shell has one too.", "Energies are from the valence-band top, and states are counted down to −12 eV. A shell may have gaps between its marks, so its centre is a mean and needn't be a level. Weight in a distant band can pull a mark far out, and the centre too.", "The shares of the highest filled and the lowest empty state are means over any states that are degenerate with them. Those within 0.3 eV can differ, since a flatter band nearby can outweigh that state.", "The rest of the states lies in shells that aren't named, such as most elements' outer s, or in no orbital, as between the atoms.", "The remaining notes are on the crystal's structure and ground state.", "In a crystal of molecules, the gap in r²SCAN+rVV10 was typically 35 to 45% narrower than by G₀W₀ in our tests."], "caution": "Some of these results are doubtful; see the notes after them.", "values": {"filled_shells": {"C 2p": {"electrons_per_atom": 2.7, "centre_eV": -4.73, "lower_mark_eV": -9.0, "upper_mark_eV": -1.1}, "H 1s": {"electrons_per_atom": 0.7, "centre_eV": -4.9, "lower_mark_eV": -9.2, "upper_mark_eV": -2.5}, "O 2p": {"electrons_per_atom": 4.4, "centre_eV": -3.77, "lower_mark_eV": -7.5, "upper_mark_eV": -0.7}, "N 2p": {"electrons_per_atom": 3.3, "centre_eV": -4.43, "lower_mark_eV": -10.1, "upper_mark_eV": -0.8}}, "shares_within_0.3_eV_of_the_valence_band_top_percent": {"N 2p": 42, "C 2p": 34, "O 2p": 22, "H 1s": 1, "the rest": 1}, "shares_within_0.3_eV_of_the_conduction_band_bottom_percent": {"N 2p": 57, "C 2p": 26, "O 2p": 12, "H 1s": 1, "the rest": 4}, "shares_of_the_highest_filled_state_percent": {"N 2p": 46, "C 2p": 31, "O 2p": 20, "H 1s": 1, "the rest": 1}, "shares_of_the_lowest_empty_state_percent": {"N 2p": 54, "C 2p": 26, "O 2p": 14, "H 1s": 1, "the rest": 4}}, "structure": {"cell": {"a": 6.82, "b": 8.642, "c": 12.656, "alpha": 103.23, "beta": 101.88, "gamma": 92.96}, "sites": [["C", "2i", -0.0165, 0.2076, 0.0657], ["C", "2i", 0.0464, 0.8723, 0.7602], ["C", "2i", 0.0753, 0.1516, 0.1568], ["C", "2i", 0.0885, 0.2266, 0.9856], ["C", "2i", 0.174, 0.1636, 0.4309], ["C", "2i", 0.2423, 0.0536, 0.4902], ["C", "2i", 0.2739, 0.1162, 0.1677], ["C", "2i", 0.2927, 0.635, 0.5426], ["C", "2i", 0.2874, 0.1911, -0.0032], ["C", "2i", 0.3084, 0.3732, 0.5676], ["C", "2i", 0.3343, 0.4537, 0.8183], ["C", "2i", 0.3465, 0.1086, 0.6042], ["C", "2i", 0.3178, 0.5685, 0.2264], ["C", "2i", 0.3793, 0.1364, 0.0879], ["C", "2i", 0.4718, 0.3497, 0.7585], ["H", "2i", 0.0145, 0.2666, 0.9137], ["H", "2i", 0.1045, 0.7608, 0.7255], ["H", "2i", 0.172, 0.7653, 0.9436], ["H", "2i", 0.1752, 0.9617, 0.7995], ["H", "2i", 0.1296, 0.6322, 0.5274], ["H", "2i", 0.1813, 0.394, 0.7972], ["H", "2i", 0.2252, 0.6503, 0.2682], ["H", "2i", 0.2478, 0.5333, 0.1375], ["H", "2i", 0.3307, 0.5697, 0.7984], ["H", "2i", 0.3475, 0.071, 0.2371], ["H", "2i", 0.3361, 0.599, 0.4634], ["H", "2i", 0.3648, 0.7523, 0.5902], ["H", "2i", 0.3206, 0.4608, 0.2573], ["H", "2i", 0.3697, 0.2049, 0.9342], ["H", "2i", 0.3917, 0.4741, 0.908], ["H", "2i", 0.4872, 0.2435, 0.7909], ["H", "2i", 0.4665, 0.8929, 0.9033], ["O", "2i", 0.3594, 0.5271, 0.612], ["O", "2i", 0.4039, 0.0263, 0.6691], ["N", "2i", 0.0652, 0.0746, 0.3326], ["N", "2i", 0.0696, 0.916, 0.3309], ["N", "2i", 0.1754, 0.9036, 0.4258], ["N", "2i", 0.2067, 0.3235, 0.4642], ["N", "2i", 0.3743, 0.2788, 0.6389]], "relaxed_in": "r²SCAN+rVV10", "starting_structure": "a measured one from the Crystallography Open Database"}, "ground_state": {"method": "r²SCAN+rVV10", "program": "our DFT code", "energy_above_hull_meV_per_atom": 220, "magnetic_order": "none"}, "notes_on_the_results": {"notes": ["What a shell has below the lowest energy that is counted, as in the 2s bands of N, O and F, is left out, so its count can be short. That limit may run through a band here, so the marks and centres of N 2p may depend on it.", "The remaining notes are on the crystal's structure and ground state.", "Its volume ends 8% smaller than in the measured structure from which it began. The calculation leaves out thermal and zero-point expansion."]}, "run_times": {"this_property": ["Our DFT code, r²SCAN+rVV10 single point with density of states (78 atoms, 36 k-points, 315-point k-mesh for the density of states): 4.0 min on 16 vCPUs (Intel Xeon)."]}}